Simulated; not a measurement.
{"formula": "Tl2Sn(BO3)2", "space_group": "R-3m", "property": "effective masses", "method": {"name": "r²SCAN+rVV10 without spin–orbit coupling or phonons, as the bare bands' conductivity masses, averaged over each edge's carriers at 300 K", "program": "The DFT code and BoltzTraP2 26.3.1", "known_error": "In our tests against HSE06 with spin–orbit coupling, r²SCAN's mean masses were 8% off for the electrons of 12 semiconductors and 13% off for the holes of nine, which were mostly too light."}, "notes": ["A carrier's mass is the harmonic mean over directions.", "The distance to the next band is the least at one k-point, among the states within 0.1 eV of the edge.", "Values are capped at 50 mₑ. A heavier mass is only rough, and the interpolation's noise can make it far too light.", "Coordinates of k are in the reciprocal axes of the conventional cell.", "The remaining notes are on the crystal's structure and ground state.", "The gap in r²SCAN+rVV10 is typically 20 to 30% too narrow, by our tests."], "caution": "Some of these results are doubtful; see the notes after them.", "values": {"electron_mass_mₑ": 0.63, "electron_masses_by_direction_mₑ": {"in the ab plane": 0.51, "along c": 1.1}, "electron_density_of_states_mass_mₑ": 0.65, "effective_density_of_conduction_states_at_300_K_per_cm3": 1.3e+19, "conduction_bottom_at": "Γ", "distance_to_the_next_conduction_band_eV": 0.86, "hole_mass_mₑ": 2.0, "hole_masses_by_direction_mₑ": {"in the ab plane": 1.4, "along c": "over 50"}, "hole_density_of_states_mass_mₑ": 3.7, "effective_density_of_valence_states_at_300_K_per_cm3": 1.8e+20, "valence_top_at": "Γ", "distance_to_the_next_valence_band_eV": 0.33}, "structure": {"cell": {"a": 5.202, "c": 19.374}, "sites": [["Tl", "6c", 0, 0, 0.2101], ["Sn", "3a", 0, 0, 0], ["B", "6c", 0, 0, 0.3928], ["O", "18h", 0.1524, 0.8476, 0.6035]], "relaxed_in": "r²SCAN+rVV10", "starting_structure": "a calculated one from the Alexandria database"}, "ground_state": {"method": "r²SCAN+rVV10", "program": "dft", "energy_above_hull_meV_per_atom": 37, "magnetic_order": "none"}, "notes_on_the_results": {"notes": ["Holes, whose edge lies at Γ: 1.35 mₑ in the ab plane and 320 along c, with a harmonic mean of 2.03. Their density-of-states mass, with all bands and valleys, is 3.74 mₑ. At the edge's own wavevector, the next band lies 0.38 eV lower. Among the states within 0.1 eV of the edge, that vertical distance falls to about 0.33 eV.", "HSE06 puts the valence top near k = (0.2, 0.4, 1), so the holes' masses may differ from these.", "The remaining notes are on the crystal's structure and ground state.", "The crystal's strongest bonds, judged by their lengths, formed layers before its relaxation, and now form a three-dimensional network."]}, "run_times": {"this_property": ["r²SCAN+rVV10 single point with band energies (11 atoms, 108 k-points, bands at 40 k-points): 9 s on 4 vCPUs (Intel Xeon).", "r²SCAN+rVV10 single point with band energies, 4 runs (11 atoms, 108 k-points): from 5 s (bands at 121 k-points) to 10 s (bands at 320 k-points) on 16 vCPUs (Intel Xeon), summing to 32 s.", "BoltzTraP2, band interpolation and Boltzmann transport (11 atoms, 4 bands, 355 irreducible k-points): 5 s on 4 vCPUs (AMD EPYC).", "Together these used 9.5 vCPU-minutes."]}}